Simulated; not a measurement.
{"formula": "LiMgPaS4", "space_group": "Imma", "property": "spin–orbit splittings at the band edges", "method": {"name": "r²SCAN with spin–orbit coupling", "program": "dft", "known_error": "In our tests on 11 semiconductors with no atom heavier than tellurium, r²SCAN's split-off energies were typically 5% under the measured ones (in Carrier and Wei, arXiv:cond-mat/0403409), while its gaps are usually too narrow, and its spin splittings have had only one test against measurement (Sakano et al., arXiv:1205.3005)."}, "notes": ["The bands, and so the gap, were made self-consistent with spin–orbit coupling, with no atom moved.", "The crystal has an inversion, which with time reversal keeps every level twofold, so no band's spins are split.", "Coordinates of k are in the reciprocal axes of the conventional cell.", "The remaining notes are on the crystal's structure and ground state.", "Few compounds of Pa have been made, so a missing competing phase is likelier than usual.", "The gap in r²SCAN is typically 20 to 30% too narrow, by our tests.", "With spin–orbit coupling a gap in r²SCAN is usually too narrow, so it needn't be nearer the real one than the gap without."], "structure": {"cell": {"a": 7.518, "b": 8.133, "c": 10.457}, "sites": [["Li", "4e", 0, 0.25, 0.6521], ["Mg", "4c", 0.25, 0.25, 0.25], ["Pa", "4a", 0, 0, 0], ["S", "8h", 0, 0.0288, 0.2464], ["S", "8i", 0.2332, 0.25, 0.9953]], "relaxed_in": "r²SCAN", "starting_structure": "a calculated one from the Alexandria database"}, "values": {"r²SCAN_gap_without_the_coupling_eV": 2.0, "r²SCAN_gap_with_the_coupling_eV": 1.82, "valence_top_at": "zone-boundary point k = (0, 0, 1)", "conduction_bottom_at": "Γ", "valence_spin_splitting_meV": 0, "valence_spin_splitting_coefficient_α_eV_Å": 0, "conduction_spin_splitting_meV": 0, "conduction_spin_splitting_coefficient_α_eV_Å": 0}, "ground_state": {"method": "r²SCAN", "program": "dft", "energy_above_hull_meV_per_atom": 15, "magnetic_order": "none"}, "notes_on_the_results": {"notes": ["Without the coupling, neither edge is a threefold level that lies clear of the other bands, so no split-off energy is given."]}, "run_times": {"this_property": ["r²SCAN+SOC single point with band energies (14 atoms, 3×3×3 k-mesh, with a search for the band edges over many further k-points): 16 s on 16 vCPUs (Intel Xeon)."]}}